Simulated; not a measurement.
{"series": "On LaF₃(0001), TiCl₄ hands one Cl after another to one La atom", "what_changes": "the number that the atom has already", "about": "These values are gathered from the members' own records, and the series may have further members that aren't given here. A pair of members is compared in the methods that have both. The methods disagree on it if two put it in opposite orders, each by more than any stated margin, and it's otherwise too close to tell if one is within that margin. Signs are counted likewise. A percentage is null where the mean size is within the margin. Agreement between methods doesn't show that they're right.", "quantities": [{"quantity": "the barrier from the lowest earlier minimum on the surface to the saddle, in eV", "methods_and_checks": ["A model of a step in thermal atomic layer etching. Materials and reagents are varied systematically, so this pair needn't be a known or workable etch. A star marks what is bound to the surface. Each gas is the one written molecule, though some would condense or form dimers, as those of Al and Ga do strongly. Plane-wave PAW DFT on slabs in the DFT code, with no zero-point terms. A learned potential proposed the structures, r²SCAN+rVV10 converged them, and any other method is a single point on those. This sort missed our check against the temperatures at which chlorosilanes begin to exchange Cl for F on fluoride powders, which tests only an order. Over 14 cases, the path's highest point over the free reagent in r²SCAN+rVV10 put 16 of 22 like pairs (73%) in the measured order, where the mark was 75% and chance gives 50%. No other reagent or sort of surface was tested. Si(CH₃)₄, which doesn't react, lay above SiCl₄ on 5 of the 5 fluorides that have both values, where the mark was 5 of 6. No single step's measured barrier was found. RPBE has no dispersion term, so can put a state that dispersion binds, as it does a large adsorbed molecule, far too high. The methods' agreement is therefore also counted without it. A search with twice the effort and another seed led DFT to a highest saddle or a product over 0.1 eV lower in 8 of 28 repeated cases (by up to 1.19 eV), and to another sort of outcome in 3. On bare oxides alone, it found a lower one in 4 of 7. "], "members": [{"member": "0", "note": "F* + TiCl₄ → Cl* + TiFCl₃. Ti goes to a bridging F of the same La atom. The Ti–F bond is already made at the path's start, and its forming may have a barrier. The path starts after a move of one of the surface's F, whose barrier is unknown. In r²SCAN+rVV10 this path's own products lie 0.5 eV above the saddle. Its own record lists a doubt. Its saddle is very loose, or another motion's.", "r²SCAN+rVV10": 0.43, "HSE06-D3(BJ)": 0.34, "rev-vdW-DF2": 0.42, "RPBE": 0.34, "ωB97M-V": 0.41}, {"member": "1", "note": "F* + TiCl₄ → Cl* + TiFCl₃. Ti goes to a bridging F of the same La atom. In r²SCAN+rVV10 this path's own products lie 0.5 eV above the saddle. Its own record lists a doubt.", "r²SCAN+rVV10": 0.44, "HSE06-D3(BJ)": 0.44, "rev-vdW-DF2": 0.49, "RPBE": 0.58, "ωB97M-V": 0.38}, {"member": "2", "note": "F* + TiCl₄ → Cl* + TiFCl₃. Ti goes to a bridging F of the same La atom. The Ti–F bond is already made at the path's start, and its forming may have a barrier. In r²SCAN+rVV10 this path's own products lie 0.7 eV above the saddle. The forms with several ligands are from one search alone. Its own record lists a doubt.", "r²SCAN+rVV10": 0.32, "HSE06-D3(BJ)": 0.26, "rev-vdW-DF2": 0.23, "RPBE": -0.15, "ωB97M-V": 0.26}], "agreement": {"margin": 0.03, "all methods but RPBE": {"on_each_member's_sign": {"agree": 3, "disagree": 0}, "on_each_pair's_order": {"agree": 2, "disagree": 0, "too_close_to_tell": 1}}, "all methods": {"on_each_member's_sign": {"agree": 2, "disagree": 1}, "on_each_pair's_order": {"agree": 2, "disagree": 0, "too_close_to_tell": 1}}, "HSE06-D3(BJ) against r²SCAN+rVV10": {"on_each_member's_sign": {"agree": 3, "disagree": 0}, "on_each_pair's_order": {"agree": 2, "disagree": 0, "too_close_to_tell": 1}, "mean_difference": -0.05, "mean_absolute_difference_as_percent_of_the_mean_size": 12.6, "mean_absolute_difference_in_changes_between_members_as_percent_of_their_mean_size": 75.0}, "rev-vdW-DF2 against r²SCAN+rVV10": {"on_each_member's_sign": {"agree": 3, "disagree": 0}, "on_each_pair's_order": {"agree": 2, "disagree": 0, "too_close_to_tell": 1}, "mean_difference": -0.0167, "mean_absolute_difference_as_percent_of_the_mean_size": 12.6, "mean_absolute_difference_in_changes_between_members_as_percent_of_their_mean_size": 116.7}, "ωB97M-V against r²SCAN+rVV10": {"on_each_member's_sign": {"agree": 3, "disagree": 0}, "on_each_pair's_order": {"agree": 2, "disagree": 0, "too_close_to_tell": 1}, "mean_difference": -0.0467, "mean_absolute_difference_as_percent_of_the_mean_size": 11.8, "mean_absolute_difference_in_changes_between_members_as_percent_of_their_mean_size": 33.3}, "RPBE against r²SCAN+rVV10": {"on_each_member's_sign": {"agree": 2, "disagree": 1}, "on_each_pair's_order": {"agree": 2, "disagree": 0, "too_close_to_tell": 1}, "mean_difference": -0.14, "mean_absolute_difference_as_percent_of_the_mean_size": 58.8, "mean_absolute_difference_in_changes_between_members_as_percent_of_their_mean_size": 508.3}}}, {"quantity": "the largest rise on the whole way from the reactants to the products, any desorption included, in eV", "methods_and_checks": ["A model of a step in thermal atomic layer etching. Materials and reagents are varied systematically, so this pair needn't be a known or workable etch. A star marks what is bound to the surface. Each gas is the one written molecule, though some would condense or form dimers, as those of Al and Ga do strongly. Plane-wave PAW DFT on slabs in the DFT code, with no zero-point terms. A learned potential proposed the structures, r²SCAN+rVV10 converged them, and any other method is a single point on those. This sort missed our check against the temperatures at which chlorosilanes begin to exchange Cl for F on fluoride powders, which tests only an order. Over 14 cases, the path's highest point over the free reagent in r²SCAN+rVV10 put 16 of 22 like pairs (73%) in the measured order, where the mark was 75% and chance gives 50%. No other reagent or sort of surface was tested. Si(CH₃)₄, which doesn't react, lay above SiCl₄ on 5 of the 5 fluorides that have both values, where the mark was 5 of 6. No single step's measured barrier was found. RPBE has no dispersion term, so can put a state that dispersion binds, as it does a large adsorbed molecule, far too high. The methods' agreement is therefore also counted without it. A search with twice the effort and another seed led DFT to a highest saddle or a product over 0.1 eV lower in 8 of 28 repeated cases (by up to 1.19 eV), and to another sort of outcome in 3. On bare oxides alone, it found a lower one in 4 of 7. "], "members": [{"member": "0", "note": "F* + TiCl₄ → Cl* + TiFCl₃. Ti goes to a bridging F of the same La atom. The Ti–F bond is already made at the path's start, and its forming may have a barrier. The path starts after a move of one of the surface's F, whose barrier is unknown. In r²SCAN+rVV10 this path's own products lie 0.5 eV above the saddle. Its own record lists a doubt.", "r²SCAN+rVV10": 1.3, "HSE06-D3(BJ)": 1.33, "rev-vdW-DF2": 0.94, "RPBE": 0.54, "ωB97M-V": 1.29}, {"member": "1", "note": "F* + TiCl₄ → Cl* + TiFCl₃. Ti goes to a bridging F of the same La atom. In r²SCAN+rVV10 this path's own products lie 0.5 eV above the saddle. Its own record lists a doubt.", "r²SCAN+rVV10": 1.26, "HSE06-D3(BJ)": 1.38, "rev-vdW-DF2": 0.94, "RPBE": 0.77, "ωB97M-V": 1.29}, {"member": "2", "note": "F* + TiCl₄ → Cl* + TiFCl₃. Ti goes to a bridging F of the same La atom. The Ti–F bond is already made at the path's start, and its forming may have a barrier. In r²SCAN+rVV10 this path's own products lie 0.7 eV above the saddle. The forms with several ligands are from one search alone. Its own record lists a doubt.", "r²SCAN+rVV10": 1.38, "HSE06-D3(BJ)": 1.48, "rev-vdW-DF2": 1.06, "RPBE": 0.29, "ωB97M-V": 1.4}], "agreement": {"margin": 0.03, "all methods but RPBE": {"on_each_member's_sign": {"agree": 3, "disagree": 0}, "on_each_pair's_order": {"agree": 2, "disagree": 1}}, "all methods": {"on_each_member's_sign": {"agree": 3, "disagree": 0}, "on_each_pair's_order": {"agree": 0, "disagree": 3}}, "HSE06-D3(BJ) against r²SCAN+rVV10": {"on_each_member's_sign": {"agree": 3, "disagree": 0}, "on_each_pair's_order": {"agree": 2, "disagree": 1}, "mean_difference": 0.0833, "mean_absolute_difference_as_percent_of_the_mean_size": 6.3, "mean_absolute_difference_in_changes_between_members_as_percent_of_their_mean_size": 75.0}, "rev-vdW-DF2 against r²SCAN+rVV10": {"on_each_member's_sign": {"agree": 3, "disagree": 0}, "on_each_pair's_order": {"agree": 2, "disagree": 0, "too_close_to_tell": 1}, "mean_difference": -0.333, "mean_absolute_difference_as_percent_of_the_mean_size": 25.4, "mean_absolute_difference_in_changes_between_members_as_percent_of_their_mean_size": 33.3}, "ωB97M-V against r²SCAN+rVV10": {"on_each_member's_sign": {"agree": 3, "disagree": 0}, "on_each_pair's_order": {"agree": 2, "disagree": 0, "too_close_to_tell": 1}, "mean_difference": 0.0133, "mean_absolute_difference_as_percent_of_the_mean_size": 1.5, "mean_absolute_difference_in_changes_between_members_as_percent_of_their_mean_size": 33.3}, "RPBE against r²SCAN+rVV10": {"on_each_member's_sign": {"agree": 3, "disagree": 0}, "on_each_pair's_order": {"agree": 0, "disagree": 3}, "mean_difference": -0.78, "mean_absolute_difference_as_percent_of_the_mean_size": 59.4, "mean_absolute_difference_in_changes_between_members_as_percent_of_their_mean_size": 500.0}}}, {"quantity": "the saddle's energy from the gas, in eV", "methods_and_checks": ["A model of a step in thermal atomic layer etching. Materials and reagents are varied systematically, so this pair needn't be a known or workable etch. A star marks what is bound to the surface. Each gas is the one written molecule, though some would condense or form dimers, as those of Al and Ga do strongly. Plane-wave PAW DFT on slabs in the DFT code, with no zero-point terms. A learned potential proposed the structures, r²SCAN+rVV10 converged them, and any other method is a single point on those. This sort missed our check against the temperatures at which chlorosilanes begin to exchange Cl for F on fluoride powders, which tests only an order. Over 14 cases, the path's highest point over the free reagent in r²SCAN+rVV10 put 16 of 22 like pairs (73%) in the measured order, where the mark was 75% and chance gives 50%. No other reagent or sort of surface was tested. Si(CH₃)₄, which doesn't react, lay above SiCl₄ on 5 of the 5 fluorides that have both values, where the mark was 5 of 6. No single step's measured barrier was found. RPBE has no dispersion term, so can put a state that dispersion binds, as it does a large adsorbed molecule, far too high. The methods' agreement is therefore also counted without it. A search with twice the effort and another seed led DFT to a highest saddle or a product over 0.1 eV lower in 8 of 28 repeated cases (by up to 1.19 eV), and to another sort of outcome in 3. On bare oxides alone, it found a lower one in 4 of 7. "], "members": [{"member": "0", "note": "F* + TiCl₄ → Cl* + TiFCl₃. Ti goes to a bridging F of the same La atom. The Ti–F bond is already made at the path's start, and its forming may have a barrier. The path starts after a move of one of the surface's F, whose barrier is unknown. In r²SCAN+rVV10 this path's own products lie 0.5 eV above the saddle. Its own record lists a doubt. Its saddle is very loose, or another motion's.", "r²SCAN+rVV10": -0.89, "HSE06-D3(BJ)": -1.09, "rev-vdW-DF2": -0.57, "RPBE": 0.54, "ωB97M-V": -0.93}, {"member": "1", "note": "F* + TiCl₄ → Cl* + TiFCl₃. Ti goes to a bridging F of the same La atom. In r²SCAN+rVV10 this path's own products lie 0.5 eV above the saddle. Its own record lists a doubt.", "r²SCAN+rVV10": -0.84, "HSE06-D3(BJ)": -0.98, "rev-vdW-DF2": -0.48, "RPBE": 0.77, "ωB97M-V": -0.92}, {"member": "2", "note": "F* + TiCl₄ → Cl* + TiFCl₃. Ti goes to a bridging F of the same La atom. The Ti–F bond is already made at the path's start, and its forming may have a barrier. In r²SCAN+rVV10 this path's own products lie 0.7 eV above the saddle. The forms with several ligands are from one search alone. Its own record lists a doubt.", "r²SCAN+rVV10": -0.94, "HSE06-D3(BJ)": -1.15, "rev-vdW-DF2": -0.72, "RPBE": 0.14, "ωB97M-V": -1.04}], "agreement": {"margin": 0.03, "all methods but RPBE": {"on_each_member's_sign": {"agree": 3, "disagree": 0}, "on_each_pair's_order": {"agree": 2, "disagree": 0, "too_close_to_tell": 1}}, "all methods": {"on_each_member's_sign": {"agree": 0, "disagree": 3}, "on_each_pair's_order": {"agree": 2, "disagree": 0, "too_close_to_tell": 1}}, "HSE06-D3(BJ) against r²SCAN+rVV10": {"on_each_member's_sign": {"agree": 3, "disagree": 0}, "on_each_pair's_order": {"agree": 3, "disagree": 0}, "mean_difference": -0.183, "mean_absolute_difference_as_percent_of_the_mean_size": 20.6, "mean_absolute_difference_in_changes_between_members_as_percent_of_their_mean_size": 70.0}, "rev-vdW-DF2 against r²SCAN+rVV10": {"on_each_member's_sign": {"agree": 3, "disagree": 0}, "on_each_pair's_order": {"agree": 3, "disagree": 0}, "mean_difference": 0.3, "mean_absolute_difference_as_percent_of_the_mean_size": 33.7, "mean_absolute_difference_in_changes_between_members_as_percent_of_their_mean_size": 140.0}, "ωB97M-V against r²SCAN+rVV10": {"on_each_member's_sign": {"agree": 3, "disagree": 0}, "on_each_pair's_order": {"agree": 2, "disagree": 0, "too_close_to_tell": 1}, "mean_difference": -0.0733, "mean_absolute_difference_as_percent_of_the_mean_size": 8.2, "mean_absolute_difference_in_changes_between_members_as_percent_of_their_mean_size": 60.0}, "RPBE against r²SCAN+rVV10": {"on_each_member's_sign": {"agree": 0, "disagree": 3}, "on_each_pair's_order": {"agree": 3, "disagree": 0}, "mean_difference": 1.37, "mean_absolute_difference_as_percent_of_the_mean_size": 154.3, "mean_absolute_difference_in_changes_between_members_as_percent_of_their_mean_size": 530.0}}}, {"quantity": "the adsorption energy, in eV", "methods_and_checks": ["A model of a step in thermal atomic layer etching. Materials and reagents are varied systematically, so this pair needn't be a known or workable etch. A star marks what is bound to the surface. Each gas is the one written molecule, though some would condense or form dimers, as those of Al and Ga do strongly. Plane-wave PAW DFT on slabs in the DFT code, with no zero-point terms. A learned potential proposed the structures, r²SCAN+rVV10 converged them, and any other method is a single point on those. This sort missed our check against the temperatures at which chlorosilanes begin to exchange Cl for F on fluoride powders, which tests only an order. Over 14 cases, the path's highest point over the free reagent in r²SCAN+rVV10 put 16 of 22 like pairs (73%) in the measured order, where the mark was 75% and chance gives 50%. No other reagent or sort of surface was tested. Si(CH₃)₄, which doesn't react, lay above SiCl₄ on 5 of the 5 fluorides that have both values, where the mark was 5 of 6. No single step's measured barrier was found. RPBE has no dispersion term, so can put a state that dispersion binds, as it does a large adsorbed molecule, far too high. The methods' agreement is therefore also counted without it. A search with twice the effort and another seed led DFT to a highest saddle or a product over 0.1 eV lower in 8 of 28 repeated cases (by up to 1.19 eV), and to another sort of outcome in 3. On bare oxides alone, it found a lower one in 4 of 7. "], "members": [{"member": "0", "note": "F* + TiCl₄ → Cl* + TiFCl₃. The gas is bound as an adduct, by its Ti to the surface's F. Its own record lists a doubt.", "r²SCAN+rVV10": -1.31, "HSE06-D3(BJ)": -1.43, "rev-vdW-DF2": -0.99, "RPBE": 0.19, "ωB97M-V": -1.33}, {"member": "1", "note": "F* + TiCl₄ → Cl* + TiFCl₃. The gas is bound as an adduct, by its Ti to the surface's F. Its own record lists a doubt.", "r²SCAN+rVV10": -1.28, "HSE06-D3(BJ)": -1.42, "rev-vdW-DF2": -0.97, "RPBE": 0.19, "ωB97M-V": -1.3}, {"member": "2", "note": "F* + TiCl₄ → Cl* + TiFCl₃. The gas is bound as an adduct, by its Ti to the surface's F. The forms with several ligands are from one search alone. Its own record lists a doubt.", "r²SCAN+rVV10": -1.26, "HSE06-D3(BJ)": -1.41, "rev-vdW-DF2": -0.95, "RPBE": 0.29, "ωB97M-V": -1.3}], "agreement": {"margin": 0.03, "all methods but RPBE": {"on_each_member's_sign": {"agree": 3, "disagree": 0}, "on_each_pair's_order": {"agree": 0, "disagree": 0, "too_close_to_tell": 3}}, "all methods": {"on_each_member's_sign": {"agree": 0, "disagree": 3}, "on_each_pair's_order": {"agree": 0, "disagree": 0, "too_close_to_tell": 3}}, "HSE06-D3(BJ) against r²SCAN+rVV10": {"on_each_member's_sign": {"agree": 3, "disagree": 0}, "on_each_pair's_order": {"agree": 0, "disagree": 0, "too_close_to_tell": 3}, "mean_difference": -0.137, "mean_absolute_difference_as_percent_of_the_mean_size": 10.6, "mean_absolute_difference_in_changes_between_members_as_percent_of_their_mean_size": 60.0}, "rev-vdW-DF2 against r²SCAN+rVV10": {"on_each_member's_sign": {"agree": 3, "disagree": 0}, "on_each_pair's_order": {"agree": 1, "disagree": 0, "too_close_to_tell": 2}, "mean_difference": 0.313, "mean_absolute_difference_as_percent_of_the_mean_size": 24.4, "mean_absolute_difference_in_changes_between_members_as_percent_of_their_mean_size": 20.0}, "ωB97M-V against r²SCAN+rVV10": {"on_each_member's_sign": {"agree": 3, "disagree": 0}, "on_each_pair's_order": {"agree": 0, "disagree": 0, "too_close_to_tell": 3}, "mean_difference": -0.0267, "mean_absolute_difference_as_percent_of_the_mean_size": 2.1, "mean_absolute_difference_in_changes_between_members_as_percent_of_their_mean_size": 40.0}, "RPBE against r²SCAN+rVV10": {"on_each_member's_sign": {"agree": 0, "disagree": 3}, "on_each_pair's_order": {"agree": 1, "disagree": 0, "too_close_to_tell": 2}, "mean_difference": 1.51, "mean_absolute_difference_as_percent_of_the_mean_size": 117.4, "mean_absolute_difference_in_changes_between_members_as_percent_of_their_mean_size": 160.0}}}, {"quantity": "the reaction energy, in eV", "methods_and_checks": ["A model of a step in thermal atomic layer etching. Materials and reagents are varied systematically, so this pair needn't be a known or workable etch. A star marks what is bound to the surface. Each gas is the one written molecule, though some would condense or form dimers, as those of Al and Ga do strongly. Plane-wave PAW DFT on slabs in the DFT code, with no zero-point terms. A learned potential proposed the structures, r²SCAN+rVV10 converged them, and any other method is a single point on those. This sort missed our check against the temperatures at which chlorosilanes begin to exchange Cl for F on fluoride powders, which tests only an order. Over 14 cases, the path's highest point over the free reagent in r²SCAN+rVV10 put 16 of 22 like pairs (73%) in the measured order, where the mark was 75% and chance gives 50%. No other reagent or sort of surface was tested. Si(CH₃)₄, which doesn't react, lay above SiCl₄ on 5 of the 5 fluorides that have both values, where the mark was 5 of 6. No single step's measured barrier was found. RPBE has no dispersion term, so can put a state that dispersion binds, as it does a large adsorbed molecule, far too high. The methods' agreement is therefore also counted without it. A search with twice the effort and another seed led DFT to a highest saddle or a product over 0.1 eV lower in 8 of 28 repeated cases (by up to 1.19 eV), and to another sort of outcome in 3. On bare oxides alone, it found a lower one in 4 of 7. "], "members": [{"member": "0", "note": "F* + TiCl₄ → Cl* + TiFCl₃. Its own record lists a doubt.", "r²SCAN+rVV10": -0.37, "HSE06-D3(BJ)": -0.44, "rev-vdW-DF2": -0.31, "RPBE": -0.19, "ωB97M-V": -0.46}, {"member": "1", "note": "F* + TiCl₄ → Cl* + TiFCl₃. Its own record lists a doubt.", "r²SCAN+rVV10": -0.35, "HSE06-D3(BJ)": -0.43, "rev-vdW-DF2": -0.28, "RPBE": -0.14, "ωB97M-V": -0.41}, {"member": "2", "note": "F* + TiCl₄ → Cl* + TiFCl₃. The forms with several ligands are from one search alone. The surface after is in the lowest form that was found with the ligand on that atom, and not the path's own. Its own record lists a doubt.", "r²SCAN+rVV10": -0.33, "rev-vdW-DF2": -0.28, "RPBE": -0.15, "HSE06-D3(BJ)": -0.41, "ωB97M-V": -0.42}], "agreement": {"margin": 0.03, "all methods but RPBE": {"on_each_member's_sign": {"agree": 3, "disagree": 0}, "on_each_pair's_order": {"agree": 0, "disagree": 0, "too_close_to_tell": 3}}, "all methods": {"on_each_member's_sign": {"agree": 3, "disagree": 0}, "on_each_pair's_order": {"agree": 0, "disagree": 0, "too_close_to_tell": 3}}, "HSE06-D3(BJ) against r²SCAN+rVV10": {"on_each_member's_sign": {"agree": 3, "disagree": 0}, "on_each_pair's_order": {"agree": 0, "disagree": 0, "too_close_to_tell": 3}, "mean_difference": -0.0767, "mean_absolute_difference_as_percent_of_the_mean_size": 21.9, "mean_absolute_difference_in_changes_between_members_as_percent_of_their_mean_size": null}, "rev-vdW-DF2 against r²SCAN+rVV10": {"on_each_member's_sign": {"agree": 3, "disagree": 0}, "on_each_pair's_order": {"agree": 0, "disagree": 0, "too_close_to_tell": 3}, "mean_difference": 0.06, "mean_absolute_difference_as_percent_of_the_mean_size": 17.1, "mean_absolute_difference_in_changes_between_members_as_percent_of_their_mean_size": null}, "ωB97M-V against r²SCAN+rVV10": {"on_each_member's_sign": {"agree": 3, "disagree": 0}, "on_each_pair's_order": {"agree": 1, "disagree": 0, "too_close_to_tell": 2}, "mean_difference": -0.08, "mean_absolute_difference_as_percent_of_the_mean_size": 22.9, "mean_absolute_difference_in_changes_between_members_as_percent_of_their_mean_size": null}, "RPBE against r²SCAN+rVV10": {"on_each_member's_sign": {"agree": 3, "disagree": 0}, "on_each_pair's_order": {"agree": 1, "disagree": 0, "too_close_to_tell": 2}, "mean_difference": 0.19, "mean_absolute_difference_as_percent_of_the_mean_size": 54.3, "mean_absolute_difference_in_changes_between_members_as_percent_of_their_mean_size": null}}}]}